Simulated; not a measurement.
{"formula": "BaZn2F6", "space_group": "P-31m", "property": "electric field gradients and quadrupole couplings", "method": {"name": "r²SCAN", "program": "dft", "known_error": "In our tests on 74 crystals, 83 quadrupole couplings of various elements lay typically 10% from the measured ones, and within 25% four times in five, though small ones can be far off."}, "notes": ["The gradients are for atoms at rest. Vzz is the tensor's principal value of largest size. A coupling is the size of eQVzz/h, for the isotope's tabulated quadrupole moment Q (Stone, IAEA, INDC(NDS)-0833, 2021).", "The remaining notes are on the crystal's structure and ground state.", "The gap of a halide in r²SCAN is typically 25 to 35% too narrow, by our tests."], "structure": {"cell": {"a": 5.37, "c": 5.565}, "sites": [["Ba", "1a", 0, 0, 0], ["Zn", "2d", "1/3", "2/3", 0.5], ["F", "6k", 0.3799, 0, 0.2948]], "relaxed_in": "r²SCAN", "starting_structure": "a calculated one from the Alexandria database"}, "values": {"sites": {"Ba": {"Vzz_1e21_V_per_m2": -5.91, "asymmetry": 0.0, "isotope": "137Ba", "quadrupole_coupling_size_MHz": 33.7, "highest_NQR_line_MHz": 16.9}, "Zn": {"Vzz_1e21_V_per_m2": 0.26, "asymmetry": 0.0, "Vzz_axis": "along c", "isotope": "67Zn", "quadrupole_coupling_size_MHz": 0.758, "highest_NQR_line_MHz": 0.227}, "F": {"Vzz_1e21_V_per_m2": -4.81, "asymmetry": 0.53}}}, "ground_state": {"method": "r²SCAN", "program": "dft", "energy_above_hull_meV_per_atom": 24, "magnetic_order": "none"}, "run_times": {"this_property": ["r²SCAN single point with electric field gradients (9 atoms, 7×7×7 k-mesh): 4 s on 4 vCPUs (AMD EPYC)."]}}